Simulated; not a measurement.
{"series": "Guests making the same hops into vacancies of amorphous ZrB₂, in which only the guest changes", "guest": "Au", "host": "amorphous ZrB₂", "what": "One Au atom on a site of Zr, hopping into a vacancy of that site's element beside it. A real glass needn't diffuse by vacancies, which can close up, above all when it's warm.", "method": "Plane-wave PAW DFT in our DFT code, in neutral cells at the host's own lattice, with a Gaussian smearing of 0.1 eV and no vibrational terms. r²SCAN relaxed the atoms to about 0.025 eV/Å, and ran climbing-image elastic bands to 0.06, at the one k-point (¼, ¼, ¼) and without the program's default test that a top has only one unstable direction. Its energies are single points with a search for lower electronic states, on a shifted 2×2×2 mesh, with a smooth cutoff centred on 510 eV, and are extrapolated to no smearing. PBEsol and RPBE have the same structures, scaled to the host's volume in that functional, with no relaxation or search of their own, so a very low barrier can come out negative. They start from r²SCAN's state, or for a foreign guest from V to Ni afresh, with a moment on it.", "search": "The learned potential PET-MAD-S 1.6 tried 24 random vacancies, each with up to three of its nearest like atoms. 23 stayed open at both ends of a hop with a barrier, and each took its easiest such hop. r²SCAN ran 12 of them for the host's own atom, and these are among those that it confirmed. So they aren't a fair sample of all its sites, and probably favour that atom over a guest. A guest starts from that atom's band. The potential also relaxed three bowed paths for it, and r²SCAN ran the lowest that went another way, if that was about as low. Other neighbours' hops, and the vacancy's way back round the guest, weren't tried.", "definitions": "The substitution energy is that of exchanging a host atom for the guest, with both elements as reservoirs. It and the binding count from any lower state to which the host relaxed once its atom was put back (host_settled_by_eV). A vacancy's formation energy is against its own element too. The binding is positive where the guest makes the vacancy cheaper to form. The barrier is the path's top over its start. The activation over the host's own atom is the guest's barrier, less that atom's on the same hop and less the binding. An element's reference is its crystal, relaxed in each functional: face-centred cubic Au; hexagonal close-packed Zr. A rate is (kT/h) exp(−barrier/kT), with that prefactor assumed, for a guest that is already at the start. It ignores the hop back, and so is no rate of diffusion. Neighbours lie within 0.45 Å of the sum of the two covalent radii. Charges and volumes are Bader's, and are null where the program warned of unstable basins at or beside the guest, and for Be, whose charges proved erratic. Moments are Hirshfeld's, and in a host that is otherwise no magnet a small one on the cell alone may be an artefact. atoms_near lists those within 3.6 Å of the guest, by their x, y and z from it in Å. band is at the one k-point, and gives each image's distance of the guest from its start in Å, and its energy in eV. Of the other bands, an unfinished one was usually stopped as too high, so its top is no saddle, and one to no well ends under 0.05 eV below its top. band's_warnings are the program's own codes. estimated_change_at_a_relaxed_volume_eV comes from the pressures and the bulk modulus, and isn't included in any value.", "lab_check": "This sort of host hasn't been checked. In metallic glasses, changes between guests in the main method's mean activation over the host's own atom missed those in measured activation energies of diffusion by 105% of their size.", "known_errors": "Sites differ, and one guest's barriers in one host scatter by a median 60% of their mean. A missed path leaves a barrier too high. Twice as many bowed paths from another seed moved 48 barriers by a mean of 0.000 eV (0.0% of their mean size). Going from the one k-point to the mesh moved 1309 barriers of voids and vacancies by a mean of 0.05 eV (5% of their mean size), and a 3×3×3 mesh then moved 16 voids' barriers by a mean of 0.02 eV (1% of their mean size). VASP's r²SCAN, on the same structures, differed from 23 barriers by a mean of 0.005 eV (0.5% of their mean size). The test of a top's order left 13 voids' barriers unchanged, 12 of them in metallic glasses. Three more, in trial cells of nitrides, gave no comparison, as the repeat found a lower start. No larger cell was tried.", "the_host": {"cells": "3 periodic cells with no surface, chosen from four or five for a low energy and no strong Bragg peak, though so small a cell can be partly ordered or demixed. Learned potentials quenched them from the melt (NEP89, under 1 GPa, at about 9 and 40 K/ps). The learned PET-MAD-S 1.6 annealed each briefly and kept whichever of 600 or more local disturbances, swaps of unlike atoms among them, lowered it, and r²SCAN relaxed it to about zero stress. Such a glass can still settle further, and a deposited film can be more porous, less pure or crystalline.", "atoms_in_a_cell": {"B": 80, "Zr": 40}, "in_r²SCAN_without_spin": {"density_g_cm3": 5.58, "one_cell's_rough_bulk_modulus_GPa": 190, "states_at_the_Fermi_level_per_eV_and_atom": 0.25, "mean_Bader_charges_e": {"B": -0.79, "Zr": 1.57}}}, "over_the_hops": {"on_Zr_sites": {"substitution_energy_eV": {"count": 4, "mean": {"r²SCAN": 2.89, "PBEsol": 2.82, "RPBE": 2.74}, "r²SCAN's_range": [2.39, 3.28], "r²SCAN's_standard_error": 0.18, "methods'_agreement_beyond_0.05_eV": {"on_each_member's_sign": {"agree": 4, "disagree": 0}, "on_each_pair's_order": {"agree": 5, "disagree": 0, "too_close_to_tell": 1}}}, "binding_to_the_vacancy_eV": {"count": 4, "mean": {"r²SCAN": 0.5, "PBEsol": 0.47, "RPBE": 0.49}, "r²SCAN's_range": [0.2, 0.81], "r²SCAN's_standard_error": 0.13, "methods'_agreement_beyond_0.05_eV": {"on_each_member's_sign": {"agree": 4, "disagree": 0}, "on_each_pair's_order": {"agree": 5, "disagree": 0, "too_close_to_tell": 1}}}, "barrier_eV": {"count": 2, "mean": {"r²SCAN": 0.67, "PBEsol": 0.73, "RPBE": 0.63}, "r²SCAN's_range": [0.55, 0.79], "r²SCAN's_standard_error": 0.12, "methods'_agreement_beyond_0.05_eV": {"on_each_member's_sign": {"agree": 2, "disagree": 0}, "on_each_pair's_order": {"agree": 1, "disagree": 0}}}, "activation_over_the_host's_own_atom_eV": {"count": 2, "mean": {"r²SCAN": -0.81, "PBEsol": -0.69, "RPBE": -0.87}, "r²SCAN's_range": [-1.36, -0.26], "r²SCAN's_standard_error": 0.55, "methods'_agreement_beyond_0.05_eV": {"on_each_member's_sign": {"agree": 2, "disagree": 0}, "on_each_pair's_order": {"agree": 1, "disagree": 0}}}}}, "hops": [{"hop": 1, "cell": 1, "between_sites_of": "Zr", "doubts": ["Some of these results are doubtful; see the notes after them."], "barrier_eV": {"r²SCAN": 0.55, "PBEsol": 0.69, "RPBE": 0.57}, "end_over_start_eV": {"r²SCAN": 0.49, "PBEsol": 0.61, "RPBE": 0.52}, "substitution_energy_eV": {"r²SCAN": 2.99, "PBEsol": 2.91, "RPBE": 2.77}, "binding_to_the_vacancy_eV": {"r²SCAN": 0.81, "PBEsol": 0.78, "RPBE": 0.77}, "activation_over_the_host's_own_atom_eV": {"r²SCAN": -1.36, "PBEsol": -1.29, "RPBE": -1.32}, "barrier_of_the_host's_own_atom_eV": {"r²SCAN": 1.09, "PBEsol": 1.2, "RPBE": 1.11}, "vacancy's_formation_energy_with_no_guest_eV": {"r²SCAN": 4.15, "PBEsol": 4.43, "RPBE": 3.87}, "log10_of_the_hop's_rate_per_s": {"100 °C": {"r²SCAN": 5.5, "PBEsol": 3.6, "RPBE": 5.3, "spread": 1.9}, "400 °C": {"r²SCAN": 9.1, "PBEsol": 8.0, "RPBE": 8.9, "spread": 1.1}}, "in_r²SCAN": {"with_no_vacancy": {"distance_from_the_site_Å": 0.5, "neighbours": {"B": {"count": 3, "shortest_Å": 2.36, "mean_Å": 2.41}, "Zr": {"count": 6, "shortest_Å": 2.83, "mean_Å": 3.09}}, "charge_e": -0.58, "volume_Å³": 20.7, "moment_μB": 0.0}, "at_the_start": {"neighbours": {"B": {"count": 4, "shortest_Å": 2.3, "mean_Å": 2.38}, "Zr": {"count": 5, "shortest_Å": 2.82, "mean_Å": 3.16}}, "charge_e": -0.39, "volume_Å³": 21.2, "moment_μB": 0.0, "atoms_near": "B 1.86 0.19 -1.34; B -1.15 -0.93 -1.78; B -1.75 1.52 0.17; B 0.99 0.58 2.31; B 2.34 -1.31 -0.54; B -0.44 -2.46 -1.18; Zr 0.05 2.60 1.11; B -2.20 -1.90 -0.85; B 1.27 -2.67 -0.66; Zr 2.91 0.83 0.73; Zr 1.44 -1.96 1.99; B -2.19 1.63 1.86; Zr 1.05 -1.40 -2.82; B 2.47 1.73 -1.50; B -1.50 2.91 -0.82; Zr -3.34 -0.21 0.51; B -2.78 1.61 -1.08; B 0.08 -3.56 0.23; B 0.45 -0.47 3.53"}, "at_the_top": {"neighbours": {"B": {"count": 4, "shortest_Å": 2.12, "mean_Å": 2.3}, "Zr": {"count": 4, "shortest_Å": 2.84, "mean_Å": 3.23}}, "charge_e": -0.34, "volume_Å³": 21.3, "moment_μB": 0.0, "atoms_near": "B -0.95 -1.62 -0.98; B 2.09 -0.37 -0.47; B -1.62 1.10 1.12; B -1.21 2.34 0.00; B -2.54 1.05 -0.21; Zr 0.34 2.01 1.98; B -1.00 -0.97 -2.65; Zr 1.28 -1.96 -1.96; B -0.21 -3.05 -0.32; B 2.79 1.16 -0.65; B 2.30 0.33 -2.08; B 0.49 3.11 -0.16; B 2.58 -1.89 0.33; B -1.98 -2.57 0.04; B 2.16 2.49 0.29; Zr -3.09 -0.81 1.37; B 1.31 0.03 3.23; B -1.94 1.08 2.76; Zr 3.16 0.25 1.59; B 1.50 -3.22 0.21; B -1.74 0.81 -3.02"}, "moving_most_across_the_top": "the guest", "at_the_end": {"neighbours": {"B": {"count": 5, "shortest_Å": 2.09, "mean_Å": 2.32}, "Zr": {"count": 4, "shortest_Å": 2.89, "mean_Å": 3.24}}, "charge_e": -0.32, "volume_Å³": 20.6, "moment_μB": 0.0}, "jump_Å": 1.43, "neighbours_left_behind": 3, "other_atoms_that_moved_over_1_Å": [], "band": [[0.0, 0.0], [0.2, 0.04], [0.5, 0.26], [0.8, 0.51], [1.1, 0.62], [1.2, 0.59], [1.4, 0.57]], "moved_with_spin": false, "rise_in_the_cell's_pressure_from_start_to_top_GPa": 0.54, "estimated_change_at_a_relaxed_volume_eV": {"barrier": 0.01}}, "notes_on_the_results": {"doubts": ["The end lies under 0.05 eV below the top, on the band or in the single points, so the guest may fall straight back."]}}, {"hop": 2, "cell": 1, "between_sites_of": "Zr", "no_barrier": "From both sites the guest relaxed to within 1 Å of one place, so it makes no hop between them.", "doubts": ["At the start, the guest lies over 1 Å from its place in the hop of the host's own atom."], "substitution_energy_eV": {"r²SCAN": 3.28, "PBEsol": 3.4, "RPBE": 3.15}, "binding_to_the_vacancy_eV": {"r²SCAN": 0.53, "PBEsol": 0.57, "RPBE": 0.51}, "barrier_of_the_host's_own_atom_eV": {"r²SCAN": 1.7, "PBEsol": 1.94, "RPBE": 1.72}, "vacancy's_formation_energy_with_no_guest_eV": {"r²SCAN": 3.8, "PBEsol": 4.2, "RPBE": 3.57}, "in_r²SCAN": {"with_no_vacancy": {"distance_from_the_site_Å": 0.9, "neighbours": {"B": {"count": 3, "shortest_Å": 2.33, "mean_Å": 2.4}, "Zr": {"count": 6, "shortest_Å": 2.82, "mean_Å": 3.08}}, "charge_e": -0.67, "volume_Å³": 20.9, "moment_μB": 0.0}, "at_the_start": {"neighbours": {"B": {"count": 4, "shortest_Å": 2.25, "mean_Å": 2.29}, "Zr": {"count": 4, "shortest_Å": 2.86, "mean_Å": 3.08}}, "charge_e": -0.57, "volume_Å³": 22.2, "moment_μB": 0.0, "atoms_near": "B 0.60 1.87 1.10; B 1.39 -1.74 -0.49; B -0.40 -1.32 1.82; B -0.56 -2.26 0.33; Zr 0.71 2.53 -1.13; B -0.91 -0.05 2.75; B 0.93 -1.81 -2.10; Zr 2.58 0.08 -1.63; Zr -0.21 0.09 -3.06; B -0.08 1.72 2.54; B -2.61 0.41 -2.01; B 0.28 -3.14 -1.05; Zr -2.15 -2.03 -1.57; B -1.70 1.98 -2.19; B 2.12 2.53 0.90; B 3.04 -1.65 0.07; B -2.60 0.63 2.29; B -0.77 -2.92 1.93"}}}, {"hop": 3, "cell": 2, "between_sites_of": "Zr", "no_barrier": "From both sites the guest relaxed to within 1 Å of one place, so it makes no hop between them.", "substitution_energy_eV": {"r²SCAN": 2.89, "PBEsol": 2.73, "RPBE": 2.76}, "binding_to_the_vacancy_eV": {"r²SCAN": 0.46, "PBEsol": 0.42, "RPBE": 0.46}, "barrier_of_the_host's_own_atom_eV": {"r²SCAN": 1.54, "PBEsol": 1.71, "RPBE": 1.58}, "vacancy's_formation_energy_with_no_guest_eV": {"r²SCAN": 5.12, "PBEsol": 5.4, "RPBE": 4.78}, "in_r²SCAN": {"with_no_vacancy": {"distance_from_the_site_Å": 0.6, "neighbours": {"B": {"count": 6, "shortest_Å": 2.21, "mean_Å": 2.37}, "Zr": {"count": 5, "shortest_Å": 2.88, "mean_Å": 3.02}}, "charge_e": -0.57, "volume_Å³": 18.9, "moment_μB": 0.0}, "at_the_start": {"neighbours": {"B": {"count": 6, "shortest_Å": 2.15, "mean_Å": 2.34}, "Zr": {"count": 4, "shortest_Å": 2.96, "mean_Å": 3.07}}, "charge_e": -0.46, "volume_Å³": 20.1, "moment_μB": 0.0, "atoms_near": "B 1.67 -0.02 -1.35; B -0.35 -2.11 -0.37; B -1.25 -1.54 1.08; B 0.91 0.66 2.06; B 0.87 1.49 -1.80; B -2.51 -0.39 0.56; B 0.05 2.10 1.81; Zr -0.32 -1.09 -2.73; Zr 2.50 1.62 0.44; Zr -1.45 0.36 2.63; B -0.34 2.72 -1.76; B -1.46 2.65 1.29; Zr -2.75 1.34 -1.24; B -1.12 3.18 -0.31; B 3.35 -0.37 -0.87; B 0.90 -3.33 -0.80; B -1.01 -2.10 2.72"}}}, {"hop": 4, "cell": 3, "between_sites_of": "Zr", "doubts": ["Some of these results are doubtful; see the notes after them."], "barrier_eV": {"r²SCAN": 0.79, "PBEsol": 0.77, "RPBE": 0.7}, "end_over_start_eV": {"r²SCAN": 0.51, "PBEsol": 0.52, "RPBE": 0.46}, "substitution_energy_eV": {"r²SCAN": 2.39, "PBEsol": 2.25, "RPBE": 2.27}, "binding_to_the_vacancy_eV": {"r²SCAN": 0.2, "PBEsol": 0.11, "RPBE": 0.21}, "activation_over_the_host's_own_atom_eV": {"r²SCAN": -0.26, "PBEsol": -0.08, "RPBE": -0.42}, "barrier_of_the_host's_own_atom_eV": {"r²SCAN": 0.85, "PBEsol": 0.74, "RPBE": 0.92}, "vacancy's_formation_energy_with_no_guest_eV": {"r²SCAN": 3.72, "PBEsol": 4.1, "RPBE": 3.45}, "log10_of_the_hop's_rate_per_s": {"100 °C": {"r²SCAN": 2.2, "PBEsol": 2.4, "RPBE": 3.4, "spread": 1.2}, "400 °C": {"r²SCAN": 7.2, "PBEsol": 7.4, "RPBE": 7.9, "spread": 0.7}}, "in_r²SCAN": {"with_no_vacancy": {"distance_from_the_site_Å": 0.5, "neighbours": {"B": {"count": 6, "shortest_Å": 2.19, "mean_Å": 2.37}, "Zr": {"count": 6, "shortest_Å": 2.93, "mean_Å": 3.17}}, "charge_e": -0.53, "volume_Å³": 19.7, "moment_μB": 0.0}, "at_the_start": {"neighbours": {"B": {"count": 5, "shortest_Å": 2.16, "mean_Å": 2.32}, "Zr": {"count": 4, "shortest_Å": 2.97, "mean_Å": 3.11}}, "charge_e": -0.38, "volume_Å³": 22.2, "moment_μB": 0.0, "atoms_near": "B -0.28 -0.58 2.07; B 1.34 -0.16 -1.73; B -1.75 0.14 1.42; B 2.42 -0.07 -0.41; B -0.06 -1.13 -2.26; B -1.71 -0.51 -1.99; B 0.52 -2.28 1.77; Zr -0.35 1.52 -2.53; Zr 1.56 -2.55 -0.93; Zr -2.78 1.42 -0.47; Zr 2.40 -0.53 2.06; B -0.29 -3.19 0.65; B -2.00 1.85 1.85; B -3.15 -0.78 0.80; B 0.39 -0.44 3.54; B 3.42 1.01 0.49"}, "at_the_top": {"neighbours": {"B": {"count": 3, "shortest_Å": 2.28, "mean_Å": 2.36}, "Zr": {"count": 3, "shortest_Å": 3.08, "mean_Å": 3.17}}, "charge_e": -0.19, "volume_Å³": 23.3, "moment_μB": 0.0, "atoms_near": "B -0.24 -1.76 1.43; B -1.80 -1.11 0.90; B -2.04 0.61 1.29; B -1.62 2.10 0.19; B 2.39 -1.27 -0.96; B 1.28 -1.35 -2.19; Zr -2.88 0.24 -1.08; Zr -0.38 0.31 -3.08; B -1.59 2.13 -1.74; Zr 2.39 -1.72 1.50; B 3.39 -0.16 -0.07; B 0.33 -1.68 2.97; B 2.14 2.62 -0.94; B 1.09 2.43 -2.31; B -1.76 -1.68 -2.58; B -0.11 -2.26 -2.73"}, "moving_most_across_the_top": "the guest", "at_the_end": {"neighbours": {"B": {"count": 4, "shortest_Å": 2.29, "mean_Å": 2.48}, "Zr": {"count": 4, "shortest_Å": 2.82, "mean_Å": 3.2}}, "charge_e": -0.38, "volume_Å³": 23.5, "moment_μB": 0.0}, "jump_Å": 2.62, "neighbours_left_behind": 7, "other_atoms_that_moved_over_1_Å": [], "band": [[0.0, 0.0], [0.4, 0.12], [0.7, 0.36], [0.9, 0.67], [1.3, 0.87], [1.7, 0.79], [2.0, 0.75], [2.3, 0.64], [2.6, 0.58]], "other_bands'_tops_eV": ["0.87"], "moved_with_spin": false, "rise_in_the_cell's_pressure_from_start_to_top_GPa": -0.57, "estimated_change_at_a_relaxed_volume_eV": {"barrier": -0.01}}, "notes_on_the_results": {"doubts": ["At the end, the guest lies over 1 Å from its place in the hop of the host's own atom."]}}], "run_times": ["r²SCAN relaxations and elastic bands in our DFT code, for a hop into a vacancy, 4 runs (119 atoms): 21 to 36 s each on one H200.", "searches for lower electronic states, and single points in r²SCAN, PBEsol and RPBE, in our DFT code, 5 runs (119 to 120 atoms): 20 to 60 s each on one H200.", "a search for paths on the learned potential PET-MAD-S 1.6, 4 runs (119 atoms): 55 to 540 s each on 4 vCPUs (AMD EPYC).", "r²SCAN relaxations and elastic bands in our DFT code, for a hop into a vacancy, 4 runs (119 atoms): 14 to 31 s each on one H100.", "searches for lower electronic states, and single points in r²SCAN, PBEsol and RPBE, in our DFT code, 10 runs (119 to 120 atoms): 22 to 56 s each on one H100.", "r²SCAN relaxations in our DFT code, of a guest on the host's site, 4 runs (120 atoms): 117 to 161 s each on 8 vCPUs (AMD EPYC 9755, Intel Xeon).", "r²SCAN relaxation of an element's crystal in our DFT code, 2 runs (1 to 2 atoms): 7 to 12 s each on 8 vCPUs (AMD EPYC).", "PBEsol relaxation of an element's crystal in our DFT code, 2 runs (1 to 2 atoms): 7 to 8 s each on 8 vCPUs (AMD EPYC).", "RPBE relaxation of an element's crystal in our DFT code, 2 runs (1 to 2 atoms): 7 to 9 s each on 8 vCPUs (AMD EPYC)."]}